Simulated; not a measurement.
{"formula": "Ti3SiC2", "space_group": "P6_3/mmc", "property": "relaxed structure and ground state", "method": {"name": "BLYP", "program": "dft", "in_general": "The crystal is relaxed with density functional theory in a plane-wave PAW code, using BLYP, a GGA functional, with spin. DFT starts from a learned potential's guess (PET-MAD or PET-OMat) where that lies near the starting structure, and from the starting structure too where the guess goes far. A few collinear magnetic orders are tried wherever a moment survives, and the relaxation keeps the starting symmetry unless such an order lowers it. All this is at 0 K, for perfectly ordered crystals, without zero-point energy, spin–orbit coupling, a Hubbard U or long-range dispersion forces."}, "structure": {"cell": {"a": 3.118, "c": 17.864}, "sites": [["Ti", "2a", 0, 0, 0], ["Ti", "4f", "1/3", "2/3", 0.1345], ["Si", "2b", 0, 0, 0.25], ["C", "4f", "1/3", "2/3", 0.5728]], "relaxed_in": "BLYP", "starting_structure": "a measured one from the Crystallography Open Database", "before_relaxation": {"space_group": "P6_3/mmc", "cell": {"a": 3.058, "c": 17.623}, "sites": [["Ti", "2a", 0, 0, 0], ["Ti", "4f", "1/3", "2/3", 0.1355], ["Si", "2b", 0, 0, 0.25], ["C", "4f", "1/3", "2/3", 0.5722]]}}, "values": {"volume_Å3_per_atom": 12.53, "density_g_per_cm3": 4.32, "formation_energy_eV_per_atom": -0.762, "band_gap_eV": 0.0, "magnetic_order": "none"}, "measured": ["Measured at an unlisted temperature: a = 3.058 Å and c = 17.623 Å (Kisi et al., Journal of Physics and Chemistry of Solids, 1998; COD 9009647). The relaxed volume is 5.4% larger. In the measured cell, the relaxed fractional coordinates put every atom within 0.02 Å of its measured place."], "notes_on_the_results": {"notes": ["Relaxed Ti₃SiC₂: space group P6_3/mmc, 12 atoms in the primitive cell, 12.53 Å³ per atom, 4.32 g/cm³", "Neighbours: Ti1 has 6 C at 2.22 Å and 12 Ti (6 at 3.00 and 6 at 3.12 Å) [TiC₆ octahedron]. Ti2 has 3 C at 2.11 Å, 3 Si at 2.74 Å and 9 Ti (3 at 3.00 and 6 at 3.12 Å). Si has 6 Ti at 2.74 Å. C has 6 Ti (3 at 2.11 and 3 at 2.22 Å) [CTi₆ octahedron, angles 88 to 95°]. The shortest Si–Si distance is 3.12 Å.", "Formation energy: −0.762 eV per atom, from hcp Ti (space group P6_3/mmc), Si (space group Fd-3m) and graphite (space group P6_3/mmc).", "Magnetism: no moments. No lower state came from starting with parallel spins.", "Band gap (BLYP): none, so it is a metal. The density of states at the Fermi level, averaged over about 0.1 eV, is 0.39 per eV per atom."]}, "run_times": {"this_calculation": ["BLYP single point, 5 runs (12 atoms): from 3 s (242 k-points, light settings) to 16 s (242 k-points, spin-polarised, light settings) on 4 vCPUs, summing to 45 s.", "BLYP relaxation (12 atoms, 432 k-points, 5 steps): 27 s on 4 vCPUs (Intel Xeon).", "BLYP single point with band energies (12 atoms, 507 k-points, bands at 153 k-points): 13 s on 4 vCPUs (AMD EPYC).", "Together these used 5.7 vCPU-minutes."]}}